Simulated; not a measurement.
{"formula": "Zr6AsSe2", "space_group": "Pnnm", "property": "relaxed structure and formation energy", "method": {"name": "r²SCAN", "program": "dft", "known_error": "On compounds other than oxides and halides in our tests, it missed measured formation enthalpies by 0.06 eV per atom and volumes by 1.6% on average. Its competing phases and elements may have used any of our builds. Put on one zero, their energies agreed within 0.13 meV per atom in nine of ten, but about one magnetic run in fifty ended in another state."}, "notes": ["A learned potential took the relaxation's first steps, and DFT finished it. No distortion of lower symmetry was looked for, except any that an order of spins or orbitals brings, so the crystal may be unstable against one.", "The hull is built from a list of measured and predicted phases of these elements, in the same method. Most of those were relaxed by a learned potential and then loosely by DFT, which in a few left the potential's cell as it was.", "In our tests the cohesive energies of 22 transition metals missed by 0.4 eV per atom on average, and a compound carries its elements' errors in proportion.", "The states at the Fermi level are averaged over about 0.1 eV.", "A label such as Zr1 counts that element's sites, in the structure's order.", "Our list of phases has no other structure of this formula, so none was compared."], "values": {"formation_energy_eV_per_atom": -1.078, "energy_above_hull_meV_per_atom": 0, "cohesive_energy_eV_per_atom": 5.75, "band_gap_eV": 0.0, "states_at_fermi_level_per_eV_per_atom": 0.71, "unenhanced_sommerfeld_coefficient_mJ_per_K2_per_mol_of_atoms": 1.67, "density_g_per_cm3": 7.09, "volume_Å3_per_atom": 20.3, "magnetic_order": "none", "dimensions_of_bonding": 3, "is_polar": false, "nearest_neighbours_Å": {"Zr–As": 2.73, "Zr–Se": 2.73}, "neighbours": {"Zr1": "2 Se at 2.81 and 2.91 Å, 1 As at 2.87 Å and 11 Zr at 3.15 to 3.68 Å", "Zr2": "2 As at 2.73 Å, 1 Se at 2.82 Å and 11 Zr at 3.08 to 3.68 Å", "Zr3": "3 Se (1 at 2.73 and 2 at 2.77 Å), 2 As at 2.75 Å and 10 Zr at 3.15 to 3.68 Å", "Zr4": "2 Se at 2.78 Å, 2 As at 2.79 Å and 11 Zr at 3.15 to 3.80 Å", "Zr5": "3 Se (1 at 2.73 and 2 at 2.82 Å), 1 As at 3.02 Å and 10 Zr at 3.08 to 3.70 Å", "Zr6": "4 Se (2 at 2.77 and 2 at 2.78 Å), 1 As at 3.16 Å and 11 Zr at 3.18 to 3.80 Å", "As": "9 Zr at 2.73 to 3.16 Å", "Se1": "8 Zr (4 at 2.77, 3 at 2.82 and 1 at 2.91 Å)", "Se2": "7 Zr (2 at 2.73, 4 at 2.78 and 1 at 2.81 Å)"}, "lowest_mixture_of_other_formulas": [{"formula": "Zr3As", "space_group": "P4_2/n", "share_of_atoms": 0.444, "formation_energy_eV_per_atom": -0.834, "structure_is_from": "the Materials Project"}, {"formula": "Zr2Se", "space_group": "Pnnm", "share_of_atoms": 0.333, "formation_energy_eV_per_atom": -1.058, "structure_is_from": "the Materials Project"}, {"formula": "ZrSe", "space_group": "P-6m2", "share_of_atoms": 0.222, "formation_energy_eV_per_atom": -1.554, "structure_is_from": "the Materials Project"}], "energy_above_that_mixture_meV_per_atom": -9}, "structure": {"cell": {"a": 12.669, "b": 15.658, "c": 3.684}, "sites": [["Zr", "4g", 0.0301, 0.1093, 0], ["Zr", "4g", 0.0864, 0.5782, 0], ["Zr", "4g", 0.3078, 0.7062, 0], ["Zr", "4g", 0.3464, 0.4803, 0], ["Zr", "4g", 0.3813, 0.923, 0], ["Zr", "4g", 0.4115, 0.2434, 0], ["As", "4g", 0.255, 0.0865, 0], ["Se", "4g", 0.0689, 0.2928, 0], ["Se", "4g", 0.1861, 0.8499, 0]], "relaxed_in": "r²SCAN", "before_relaxation": {"source": "a guess, made by putting other elements into another crystal's structure, and relaxing or resizing it with learned potentials", "space_group": "Pnnm", "cell": {"a": 12.661, "b": 15.731, "c": 3.694}, "sites": [["Zr", "4g", 0.0307, 0.1086, 0], ["Zr", "4g", 0.0818, 0.5765, 0], ["Zr", "4g", 0.305, 0.7022, 0], ["Zr", "4g", 0.3475, 0.4777, 0], ["Zr", "4g", 0.3777, 0.9208, 0], ["Zr", "4g", 0.4123, 0.2411, 0], ["As", "4g", 0.2582, 0.0827, 0], ["Se", "4g", 0.0715, 0.2913, 0], ["Se", "4g", 0.1842, 0.8468, 0]]}}, "notes_on_the_results": {"notes": ["Through its 1 to 2 As and 1 to 4 Se, each Zr shares a face with 0 to 1 Zr, edges with 3 to 11 Zr, and corners with 12 to 19 Zr (Zr–As/Se–Zr 64 to 145°).", "The formation energy is relative to ω-Zr (lower in r²SCAN than its usual form), black As (not its usual form) and trigonal Se.", "The relaxed crystal is itself among the listed phases, one built by analogy with a form of Zr₆FeSe₂.", "No lower state came from starting with parallel or opposed spins."]}, "run_times": {"relaxation_and_ground_state": ["The learned potential PET-MAD, first guess at the structure, which DFT may not use (36 atoms): 16 s on 4 vCPUs (AMD EPYC).", "r²SCAN single point (36 atoms, 12 k-points, spin-polarised): 2.6 min on 4 vCPUs (Intel Xeon).", "r²SCAN single point, 16 runs: from 15 s (36 atoms, 60 k-points, light settings) to 2.9 min (72 atoms, 45 k-points, spin-polarised, light settings) on 16 vCPUs (Intel Xeon), summing to 18 min.", "r²SCAN relaxation (36 atoms, 60 k-points, 6 steps): 36 s on 16 vCPUs (AMD EPYC).", "r²SCAN single point with band energies (36 atoms, 72 k-points, bands at 84 k-points): 1.7 min on 16 vCPUs (Intel Xeon).", "Together these used 5.6 vCPU-hours."]}}